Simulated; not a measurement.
{"formula": "KPtPaTe3", "space_group": "Cmcm", "property": "orbital make-up of the electronic states", "method": {"name": "r²SCAN+rVV10, with Löwdin's projections of the states", "program": "our DFT code", "known_error": "In our tests on 61 crystals, our DFT code and VASP agreed within 0.05 eV on a centre and 1 point on a share nine times in ten, but another choice of orbitals often changes a share by 10 to 60% of itself, and typically moves a centre by 0.1 eV, or by 0.3 for an early metal's d and 0.7 for a metal's p."}, "notes": ["Our DFT code projects the states on free atoms' orbitals, made orthogonal by Löwdin's method, and our own script averages over energy, so counts and shares are approximate.", "A shell's centre is the mean energy of the middle 80% of its filled states, over all its element's atoms, and its marks are the means around their 10% and 90% points. Its count includes its share of the bonds, so a formally empty shell has one too.", "Energies are from the valence-band top, and states are counted down to −12 eV, or −17 for K 3p, Pa 6d, Te 5s and Te 5p. A shell may have gaps between its marks, so its centre is a mean and needn't be a level. Weight in a distant band can pull a mark far out, and the centre too.", "In reality the 5f states of Pa are much changed by spin–orbit coupling and by correlation, which are left out, so their figures are only a rough guide.", "The shares of the highest filled and the lowest empty state are means over any states that are degenerate with them. Those within 0.3 eV can differ, since a flatter band nearby can outweigh that state.", "The rest of the states lies in shells that aren't named, such as most elements' outer s, or in no orbital, as between the atoms. Most metals' empty p shells aren't projected on, so their neighbours' counts and shares take in part of that weight.", "The d shell of Pa is wide enough to take in part of the neighbours' states, so its weight in the filled states can be too high.", "These states are calculated without spin–orbit coupling, which would split Pt 5d and Te 5p, and could mix or swap the make-up of the band edges.", "The remaining notes are on the crystal's structure and ground state.", "Few compounds of Pa have been made, so a missing competing phase is likelier than usual.", "The ground state's two gaps alone don't show whether spin–orbit coupling has inverted the bands.", "Without spin–orbit coupling, a narrow gap in r²SCAN+rVV10 of a compound of Sb, Te, Hg or Tl can be too wide as well as too narrow.", "With spin–orbit coupling a gap in r²SCAN+rVV10 is usually too narrow, unless the bands are inverted, so it needn't be nearer the real one than the gap without."], "values": {"filled_shells": {"K 3p": {"electrons_per_atom": 6.0, "centre_eV": -14.78, "lower_mark_eV": -14.8, "upper_mark_eV": -14.7}, "Pt 5d": {"electrons_per_atom": 9.1, "centre_eV": -3.06, "lower_mark_eV": -4.7, "upper_mark_eV": -1.0}, "Pa 6d": {"electrons_per_atom": 3.0, "centre_eV": null, "lower_mark_eV": null, "upper_mark_eV": -1.2}, "Pa 5f": {"electrons_per_atom": 1.7, "centre_eV": -1.39, "lower_mark_eV": -3.7, "upper_mark_eV": -0.4}, "Te 5s": {"electrons_per_atom": 1.7, "centre_eV": -11.48, "lower_mark_eV": -12.1, "upper_mark_eV": -8.7}, "Te 5p": {"electrons_per_atom": 4.3, "centre_eV": -3.12, "lower_mark_eV": -5.0, "upper_mark_eV": -1.1}}, "shares_within_0.3_eV_of_the_valence_band_top_percent": {"Pa 5f": 31, "Pt 5d": 30, "Te 5p": 28, "Pa 6d": 7, "the rest": 3}, "shares_within_0.3_eV_of_the_conduction_band_bottom_percent": {"Pa 5f": 88, "Pa 6d": 5, "Te 5p": 3, "Pt 5d": 2, "the rest": 2}, "shares_of_the_highest_filled_state_percent": {"Pa 5f": 54, "Pt 5d": 23, "Te 5p": 21, "the rest": 2}, "shares_of_the_lowest_empty_state_percent": {"Pa 5f": 98, "Pt 5d": 1, "the rest": 1}}, "structure": {"cell": {"a": 4.232, "b": 15.841, "c": 10.871}, "sites": [["K", "4c", 0, 0.2469, 0.25], ["Pt", "4c", 0, 0.5254, 0.25], ["Pa", "4a", 0, 0, 0], ["Te", "4c", 0, 0.9219, 0.25], ["Te", "8f", 0, 0.3671, 0.5593]], "relaxed_in": "r²SCAN+rVV10", "starting_structure": "a calculated one from the Alexandria database"}, "ground_state": {"method": "r²SCAN+rVV10", "program": "our DFT code", "energy_above_hull_meV_per_atom": 35, "magnetic_order": "none"}, "notes_on_the_results": {"notes": ["Part of Pa 6d lies far down, among the s bands, which pull its lower mark down to −10.7 eV, and can pull its centre too, which comes out at −3.84 eV, so neither is given as a value.", "The highest energy at which K 3p holds most of the states is −14.71 eV, and the next band begins 2.00 eV above that."]}, "run_times": {"this_property": ["Our DFT code, r²SCAN+rVV10 single point with density of states (12 atoms, 147 k-points, 980-point k-mesh for the density of states): 99 s on 16 vCPUs (Intel Xeon)."]}}